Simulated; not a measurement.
{"series": "Wet etching by peracetic acid, as an oxidant, with 3 further water molecules: SiF₃ bound to a substituted Si", "what_changes": "the group that leaves", "about": "These values are gathered from the members' own records, and the series may have further members that aren't given here. A pair of members is compared in the methods that have both. The methods disagree on it if two put it in opposite orders, each by more than any stated margin, and it's otherwise too close to tell if one is within that margin. Signs are counted likewise. A percentage is null where the mean size is within the margin. Agreement between methods doesn't show that they're right.", "quantities": [{"quantity": "the free-energy barrier at 25 °C, in kJ/mol, as the largest rise from the separate reactants, their complex or an intermediate", "methods_and_checks": ["Each cluster is a free molecule, whose name gives the bond that breaks after a dash, or as atoms 1 and 2 of its SMILES, and one step's rate isn't a film's etch rate. The functionals' values are def2-TZVPD single points by PySCF 2.15.1, in SMD water unless another continuum is named, on B3LYP-D4's structures, which a learned potential proposed, and with B3LYP-D4's vibrations. Any CCSD(T) is Psi4 1.11's DLPNO, with MP2's correction to the basis limit and ωB97M-V's solvation. The separate reactants are the cluster alone, and the etchant with its waters, each at 1 mol/L but for water, which is pure. Every method's barrier is along the path whose top is the lowest found by ωB97M-V, though it may start from a minimum beside that path, and every method's highest free energy is on that same path, which needn't be the lowest by the other methods. These calculations missed their check against measurements. ωB97M-V's barriers are 13 kJ/mol (17%) off on average for molecules in water, and order 49 of 53 clearly different pairs rightly, but its differences are about as far off as the measured ones are large. Against films' etch rates it's 27 kJ/mol (30%) off for Si, Ge and their compounds, and 44 (54%) too low for metals' oxides. It orders only 24 of 35 clear pairs of films rightly, and wrongly makes nitride faster than silica in dilute HF, and Ge slower than Si in H₂O₂.", "In our oxidations by peroxides, ωB97M-V is on average 14 kJ/mol (about 12% of the barrier) above CCSD(T) at 100 highest saddles whose O–O is over 1.7 Å, by up to 49, but on average level with it at 292 shorter ones. So a barrier with a long O–O is probably too high, and its choice between two mechanisms with unlike O–O lengths is unreliable.", "The products' complex is the lowest oxidised form that was found, which may lie further steps beyond the last saddle."], "members": [{"member": "SiF₃–SiH₃", "note": "Oxidation in several steps.", "ωB97M-V": 52.5, "PBE0-D3(BJ)": 39.0, "r²SCAN-D4": 27.9, "LC-ωPBE-D3(BJ)": 71.8, "ωB97M-V in C-PCM": 63.3}, {"member": "SiF₃–Si(OH)₃", "note": "Oxidation in several steps.", "ωB97M-V": 35.2, "PBE0-D3(BJ)": 22.8, "r²SCAN-D4": 13.8, "LC-ωPBE-D3(BJ)": 53.8, "ωB97M-V in C-PCM": 44.5}, {"member": "SiF₃–SiF₃", "note": "Oxidation in several steps.", "ωB97M-V": 17.7, "PBE0-D3(BJ)": 25.0, "r²SCAN-D4": 20.4, "LC-ωPBE-D3(BJ)": 36.9, "ωB97M-V in C-PCM": 18.3}, {"member": "SiF₃–SiH₂CH₃", "note": "Oxidation in several steps.", "ωB97M-V": 56.0, "PBE0-D3(BJ)": 44.2, "r²SCAN-D4": 29.7, "LC-ωPBE-D3(BJ)": 74.7, "ωB97M-V in C-PCM": 67.9}, {"member": "SiF₃–SiH₂BH₃⁻", "note": "Oxidation in several steps.", "ωB97M-V": 71.6, "PBE0-D3(BJ)": 56.3, "r²SCAN-D4": 35.2, "LC-ωPBE-D3(BJ)": 84.0, "ωB97M-V in C-PCM": 81.4}, {"member": "SiF₃–SiH₂PH₂", "note": "Oxidation in several steps.", "ωB97M-V": 52.9, "PBE0-D3(BJ)": 34.1, "r²SCAN-D4": 26.2, "LC-ωPBE-D3(BJ)": 66.9, "ωB97M-V in C-PCM": 69.1}], "agreement": {"margin": 4.0, "all methods": {"on_each_member's_sign": {"agree": 6, "disagree": 0}, "on_each_pair's_order": {"agree": 11, "disagree": 2, "too_close_to_tell": 2}}, "PBE0-D3(BJ) against ωB97M-V": {"on_each_member's_sign": {"agree": 6, "disagree": 0}, "on_each_pair's_order": {"agree": 11, "disagree": 0, "too_close_to_tell": 4}, "mean_difference": -10.8, "mean_absolute_difference_as_percent_of_the_mean_size": 27.7, "mean_absolute_difference_in_changes_between_members_as_percent_of_their_mean_size": 42.8}, "r²SCAN-D4 against ωB97M-V": {"on_each_member's_sign": {"agree": 6, "disagree": 0}, "on_each_pair's_order": {"agree": 11, "disagree": 1, "too_close_to_tell": 3}, "mean_difference": -22.1, "mean_absolute_difference_as_percent_of_the_mean_size": 48.3, "mean_absolute_difference_in_changes_between_members_as_percent_of_their_mean_size": 64.1}, "LC-ωPBE-D3(BJ) against ωB97M-V": {"on_each_member's_sign": {"agree": 6, "disagree": 0}, "on_each_pair's_order": {"agree": 12, "disagree": 0, "too_close_to_tell": 3}, "mean_difference": 17.0, "mean_absolute_difference_as_percent_of_the_mean_size": 35.7, "mean_absolute_difference_in_changes_between_members_as_percent_of_their_mean_size": 15.1}, "ωB97M-V in C-PCM against ωB97M-V": {"on_each_member's_sign": {"agree": 6, "disagree": 0}, "on_each_pair's_order": {"agree": 12, "disagree": 0, "too_close_to_tell": 3}, "mean_difference": 9.77, "mean_absolute_difference_as_percent_of_the_mean_size": 20.5, "mean_absolute_difference_in_changes_between_members_as_percent_of_their_mean_size": 26.1}}}, {"quantity": "the path's highest free energy above the separate reactants at 25 °C, in kJ/mol", "methods_and_checks": ["Each cluster is a free molecule, whose name gives the bond that breaks after a dash, or as atoms 1 and 2 of its SMILES, and one step's rate isn't a film's etch rate. The functionals' values are def2-TZVPD single points by PySCF 2.15.1, in SMD water unless another continuum is named, on B3LYP-D4's structures, which a learned potential proposed, and with B3LYP-D4's vibrations. Any CCSD(T) is Psi4 1.11's DLPNO, with MP2's correction to the basis limit and ωB97M-V's solvation. The separate reactants are the cluster alone, and the etchant with its waters, each at 1 mol/L but for water, which is pure. Every method's barrier is along the path whose top is the lowest found by ωB97M-V, though it may start from a minimum beside that path, and every method's highest free energy is on that same path, which needn't be the lowest by the other methods. These calculations missed their check against measurements. ωB97M-V's barriers are 13 kJ/mol (17%) off on average for molecules in water, and order 49 of 53 clearly different pairs rightly, but its differences are about as far off as the measured ones are large. Against films' etch rates it's 27 kJ/mol (30%) off for Si, Ge and their compounds, and 44 (54%) too low for metals' oxides. It orders only 24 of 35 clear pairs of films rightly, and wrongly makes nitride faster than silica in dilute HF, and Ge slower than Si in H₂O₂.", "In our oxidations by peroxides, ωB97M-V is on average 14 kJ/mol (about 12% of the barrier) above CCSD(T) at 100 highest saddles whose O–O is over 1.7 Å, by up to 49, but on average level with it at 292 shorter ones. So a barrier with a long O–O is probably too high, and its choice between two mechanisms with unlike O–O lengths is unreliable.", "The products' complex is the lowest oxidised form that was found, which may lie further steps beyond the last saddle."], "members": [{"member": "SiF₃–SiH₃", "ωB97M-V": 52.5, "PBE0-D3(BJ)": 39.0, "r²SCAN-D4": 27.9, "LC-ωPBE-D3(BJ)": 71.8, "ωB97M-V in C-PCM": 63.3}, {"member": "SiF₃–Si(OH)₃", "ωB97M-V": 35.2, "PBE0-D3(BJ)": 22.8, "r²SCAN-D4": 13.8, "LC-ωPBE-D3(BJ)": 53.8, "ωB97M-V in C-PCM": 44.5}, {"member": "SiF₃–SiF₃", "ωB97M-V": 0.2, "PBE0-D3(BJ)": 11.0, "r²SCAN-D4": -0.6, "LC-ωPBE-D3(BJ)": 18.9, "ωB97M-V in C-PCM": 17.0}, {"member": "SiF₃–SiH₂CH₃", "ωB97M-V": 56.0, "PBE0-D3(BJ)": 44.2, "r²SCAN-D4": 29.7, "LC-ωPBE-D3(BJ)": 74.7, "ωB97M-V in C-PCM": 67.9}, {"member": "SiF₃–SiH₂BH₃⁻", "ωB97M-V": 71.6, "PBE0-D3(BJ)": 56.3, "r²SCAN-D4": 35.2, "LC-ωPBE-D3(BJ)": 84.0, "ωB97M-V in C-PCM": 81.4}, {"member": "SiF₃–SiH₂PH₂", "ωB97M-V": 52.9, "PBE0-D3(BJ)": 34.1, "r²SCAN-D4": 26.2, "LC-ωPBE-D3(BJ)": 66.9, "ωB97M-V in C-PCM": 69.1}], "agreement": {"margin": 4.0, "all methods": {"on_each_member's_sign": {"agree": 5, "disagree": 0, "too_close_to_tell": 1}, "on_each_pair's_order": {"agree": 12, "disagree": 1, "too_close_to_tell": 2}}, "PBE0-D3(BJ) against ωB97M-V": {"on_each_member's_sign": {"agree": 5, "disagree": 0, "too_close_to_tell": 1}, "on_each_pair's_order": {"agree": 12, "disagree": 0, "too_close_to_tell": 3}, "mean_difference": -10.2, "mean_absolute_difference_as_percent_of_the_mean_size": 30.8, "mean_absolute_difference_in_changes_between_members_as_percent_of_their_mean_size": 38.0}, "r²SCAN-D4 against ωB97M-V": {"on_each_member's_sign": {"agree": 5, "disagree": 0, "too_close_to_tell": 1}, "on_each_pair's_order": {"agree": 12, "disagree": 0, "too_close_to_tell": 3}, "mean_difference": -22.7, "mean_absolute_difference_as_percent_of_the_mean_size": 50.7, "mean_absolute_difference_in_changes_between_members_as_percent_of_their_mean_size": 46.6}, "LC-ωPBE-D3(BJ) against ωB97M-V": {"on_each_member's_sign": {"agree": 5, "disagree": 0, "too_close_to_tell": 1}, "on_each_pair's_order": {"agree": 12, "disagree": 0, "too_close_to_tell": 3}, "mean_difference": 16.9, "mean_absolute_difference_as_percent_of_the_mean_size": 37.9, "mean_absolute_difference_in_changes_between_members_as_percent_of_their_mean_size": 11.6}, "ωB97M-V in C-PCM against ωB97M-V": {"on_each_member's_sign": {"agree": 5, "disagree": 0, "too_close_to_tell": 1}, "on_each_pair's_order": {"agree": 12, "disagree": 0, "too_close_to_tell": 3}, "mean_difference": 12.5, "mean_absolute_difference_as_percent_of_the_mean_size": 27.9, "mean_absolute_difference_in_changes_between_members_as_percent_of_their_mean_size": 13.8}}}, {"quantity": "the free energy of the whole reaction with the neutral reagent, between separate molecules with no explicit water at 25 °C, in kJ/mol", "methods_and_checks": ["Each cluster is a free molecule, whose name gives the bond that breaks after a dash, or as atoms 1 and 2 of its SMILES, and one step's rate isn't a film's etch rate. The functionals' values are def2-TZVPD single points by PySCF 2.15.1, in SMD water unless another continuum is named, on B3LYP-D4's structures, which a learned potential proposed, and with B3LYP-D4's vibrations. Any CCSD(T) is Psi4 1.11's DLPNO, with MP2's correction to the basis limit and ωB97M-V's solvation. The separate reactants are the cluster alone, and the etchant with its waters, each at 1 mol/L but for water, which is pure.", "Against eight measured equilibria, ωB97M-V's net reactions are 28 kJ/mol (109%) too favourable for the four in which HF replaces a borate's OH, and 6 (47%) off on average for the rest."], "members": [{"member": "SiF₃–SiH₃", "ωB97M-V": -537.2, "PBE0-D3(BJ)": -511.5, "r²SCAN-D4": -520.2, "LC-ωPBE-D3(BJ)": -527.6, "CCSD(T)": -548.6, "ωB97M-V in C-PCM": -538.1}, {"member": "SiF₃–Si(OH)₃", "ωB97M-V": -583.7, "PBE0-D3(BJ)": -558.8, "r²SCAN-D4": -569.5, "LC-ωPBE-D3(BJ)": -573.3, "CCSD(T)": -596.4, "ωB97M-V in C-PCM": -584.3}, {"member": "SiF₃–SiF₃", "ωB97M-V": -585.9, "PBE0-D3(BJ)": -562.0, "r²SCAN-D4": -572.4, "LC-ωPBE-D3(BJ)": -574.8, "CCSD(T)": -600.6, "ωB97M-V in C-PCM": -586.6}, {"member": "SiF₃–SiH₂CH₃", "ωB97M-V": -548.9, "PBE0-D3(BJ)": -522.9, "r²SCAN-D4": -532.9, "LC-ωPBE-D3(BJ)": -539.1, "CCSD(T)": -560.0, "ωB97M-V in C-PCM": -549.5}, {"member": "SiF₃–SiH₂BH₃⁻", "ωB97M-V": -528.1, "PBE0-D3(BJ)": -502.2, "r²SCAN-D4": -512.0, "LC-ωPBE-D3(BJ)": -520.0, "CCSD(T)": -539.4, "ωB97M-V in C-PCM": -527.4}, {"member": "SiF₃–SiH₂PH₂", "ωB97M-V": -539.7, "PBE0-D3(BJ)": -513.5, "r²SCAN-D4": -522.6, "LC-ωPBE-D3(BJ)": -530.4, "CCSD(T)": -549.9, "ωB97M-V in C-PCM": -540.2}], "agreement": {"margin": 4.0, "all methods": {"on_each_member's_sign": {"agree": 6, "disagree": 0}, "on_each_pair's_order": {"agree": 13, "disagree": 0, "too_close_to_tell": 2}}, "PBE0-D3(BJ) against ωB97M-V": {"on_each_member's_sign": {"agree": 6, "disagree": 0}, "on_each_pair's_order": {"agree": 13, "disagree": 0, "too_close_to_tell": 2}, "mean_difference": 25.4, "mean_absolute_difference_as_percent_of_the_mean_size": 4.6, "mean_absolute_difference_in_changes_between_members_as_percent_of_their_mean_size": 3.4}, "r²SCAN-D4 against ωB97M-V": {"on_each_member's_sign": {"agree": 6, "disagree": 0}, "on_each_pair's_order": {"agree": 13, "disagree": 0, "too_close_to_tell": 2}, "mean_difference": 15.7, "mean_absolute_difference_as_percent_of_the_mean_size": 2.8, "mean_absolute_difference_in_changes_between_members_as_percent_of_their_mean_size": 6.1}, "LC-ωPBE-D3(BJ) against ωB97M-V": {"on_each_member's_sign": {"agree": 6, "disagree": 0}, "on_each_pair's_order": {"agree": 13, "disagree": 0, "too_close_to_tell": 2}, "mean_difference": 9.72, "mean_absolute_difference_as_percent_of_the_mean_size": 1.8, "mean_absolute_difference_in_changes_between_members_as_percent_of_their_mean_size": 4.2}, "CCSD(T) against ωB97M-V": {"on_each_member's_sign": {"agree": 6, "disagree": 0}, "on_each_pair's_order": {"agree": 13, "disagree": 0, "too_close_to_tell": 2}, "mean_difference": -11.9, "mean_absolute_difference_as_percent_of_the_mean_size": 2.1, "mean_absolute_difference_in_changes_between_members_as_percent_of_their_mean_size": 6.3}, "ωB97M-V in C-PCM against ωB97M-V": {"on_each_member's_sign": {"agree": 6, "disagree": 0}, "on_each_pair's_order": {"agree": 13, "disagree": 0, "too_close_to_tell": 2}, "mean_difference": -0.433, "mean_absolute_difference_as_percent_of_the_mean_size": 0.1, "mean_absolute_difference_in_changes_between_members_as_percent_of_their_mean_size": 2.0}}}]}